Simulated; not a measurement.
{"formula": "C18H20N8O2Pt", "space_group": "P-1", "property": "spin–orbit splittings at the band edges", "method": {"name": "r²SCAN with spin–orbit coupling", "program": "dft", "known_error": "In our tests on 11 semiconductors with no atom heavier than tellurium, r²SCAN's split-off energies were typically 5% under the measured ones (in Carrier and Wei, arXiv:cond-mat/0403409), while its gaps are usually too narrow, and its spin splittings have had only one test against measurement (Sakano et al., arXiv:1205.3005)."}, "notes": ["The bands, and so the gap, were made self-consistent with spin–orbit coupling, with no atom moved.", "The crystal has an inversion, which with time reversal keeps every level twofold, so no band's spins are split.", "Coordinates of k are in the reciprocal axes of the conventional cell.", "The remaining notes are on the crystal's structure and ground state.", "In a crystal of molecules, the gap in r²SCAN+rVV10 was typically 35 to 45% narrower than by G₀W₀ in our tests.", "With spin–orbit coupling a gap in r²SCAN+rVV10 is usually too narrow, so it needn't be nearer the real one than the gap without."], "values": {"r²SCAN_gap_without_the_coupling_eV": 2.82, "r²SCAN_gap_with_the_coupling_eV": 2.63, "valence_top_at": "zone-boundary point k = (0.5, 0, 0)", "conduction_bottom_at": "Γ", "valence_spin_splitting_meV": 0, "valence_spin_splitting_coefficient_α_eV_Å": 0, "conduction_spin_splitting_meV": 0, "conduction_spin_splitting_coefficient_α_eV_Å": 0}, "structure": {"cell": {"a": 4.506, "b": 10.385, "c": 10.81, "alpha": 68.81, "beta": 79.78, "gamma": 88.81}, "sites": [["Pt", "1a", 0, 0, 0], ["C", "2i", 0.1127, 0.1784, 0.8508], ["C", "2i", 0.1679, 0.6442, 0.5406], ["C", "2i", 0.157, 0.8573, 0.5924], ["C", "2i", 0.231, 0.0534, 0.115], ["C", "2i", 0.2665, 0.7969, 0.485], ["C", "2i", 0.3048, 0.6442, 0.7497], ["C", "2i", 0.3235, 0.6144, 0.9859], ["C", "2i", 0.4064, 0.5693, 0.878], ["C", "2i", 0.4173, 0.5458, 0.1072], ["O", "2i", 0.4141, 0.1852, 0.5446], ["N", "2i", 0.1774, 0.2824, 0.7601], ["N", "2i", 0.2503, 0.5761, 0.673], ["N", "2i", 0.2696, 0.7779, 0.7148], ["N", "2i", 0.3682, 0.0819, 0.1836], ["H", "2i", 0.0762, 0.3665, 0.4523], ["H", "2i", 0.0893, 0.1458, 0.3861], ["H", "2i", 0.1687, 0.8506, 0.3953], ["H", "2i", 0.1817, 0.7018, 0.9759], ["H", "2i", 0.2416, 0.9639, 0.5611], ["H", "2i", 0.2417, 0.4699, 0.711], ["H", "2i", 0.2798, 0.5936, 0.4732], ["H", "2i", 0.373, 0.831, 0.7614], ["H", "2i", 0.3413, 0.209, 0.6237], ["H", "2i", 0.349, 0.5815, 0.1901]], "relaxed_in": "r²SCAN+rVV10", "starting_structure": "a measured one from the Crystallography Open Database"}, "ground_state": {"method": "r²SCAN+rVV10", "program": "dft", "energy_above_hull_meV_per_atom": 191, "magnetic_order": "none"}, "notes_on_the_results": {"notes": ["Without the coupling, neither edge is a threefold level that lies clear of the other bands, so no split-off energy is given."]}, "run_times": {"this_property": ["r²SCAN single point, 2 runs (49 atoms): 7 s (20 k-points) and 23 s (84 k-points) on 16 vCPUs (Intel Xeon).", "r²SCAN single point with band energies, 2 runs (49 atoms, 20 k-points): 12 s (bands at 31 k-points) and 19 s (bands at 69 k-points) on 16 vCPUs (Intel Xeon).", "r²SCAN+SOC single point with band energies (49 atoms, 20 k-points, with a search for the band edges over many further k-points): 40 s on 16 vCPUs (Intel Xeon).", "Together these used 27 vCPU-minutes."]}}